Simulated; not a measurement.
{"series": "HfCl4* → HfCl3* + Cl*, on the clean faces of conductors", "what_changes": "the face", "about": "These values are gathered from the members' own records, and the series may have further members that aren't given here. A pair of members is compared in the methods that have both. The methods disagree on it if two put it in opposite orders, each by more than any stated margin, and it's otherwise too close to tell if one is within that margin. Signs are counted likewise. A percentage is null where the mean size is within the margin. Agreement between methods doesn't show that they're right.", "quantities": [{"quantity": "the reaction's energy, in eV", "methods_and_checks": ["Plane-wave PAW DFT. rev-vdW-DF2 made the structures and vibrations, from starts that learned potentials proposed, and r²SCAN+rVV10, optB88-vdW and RPBE are single points on those structures. optB88-vdW is close kin to rev-vdW-DF2, so their agreement shows little, and RPBE has no dispersion, so it binds large fragments too weakly. A star marks what is adsorbed. Each fragment is alone in its cell on a clean face, where a film that grows is crowded and rough. Energies are electronic, with no zero-point energy unless they say so. Against 9 binding energies of H, O and small molecules on Ru, Rh and Ir, derived from measurements, the mean absolute error was 0.33 eV (29% of the mean size) in rev-vdW-DF2, 0.49 (43%) in r²SCAN+rVV10, 0.33 (29%) in optB88-vdW and 0.29 (25%) in RPBE. In rev-vdW-DF2, all of them were too strong. RPBE's error is mostly that of NH₃ and two alkanes, which it binds too weakly or not at all. In rev-vdW-DF2, 7 differences between them of over 0.2 eV (0.61 on average) were 25% off, and 100% had the right sign. So rev-vdW-DF2 missed our pass mark (0.2 eV and 25%, with differences under 50% off and 85% right in sign). Trends between faces are barely tested. No measured case had a halogen, a precursor or a large ligand, or was on Mo or a compound. In all 26 whole reactions that were checked against tabulated enthalpies (of metal halides, carbonyls and RuO₄), all four methods put the way from the gaseous precursor to the film too far uphill, by a mean 1.6 to 1.9 eV a molecule (47% to 57% of the mean size). Their spread doesn't show this error, and how it's shared among the steps is unknown."], "members": [{"member": "HfN(100)", "rev-vdW-DF2": 0.82, "r²SCAN+rVV10": 0.66, "optB88-vdW": 0.76, "RPBE": 0.53}, {"member": "HfSi(210)", "rev-vdW-DF2": 0.08, "r²SCAN+rVV10": 0.07, "optB88-vdW": 0.05, "RPBE": -0.21}], "agreement": {"margin": 0.05, "all methods but RPBE": {"on_each_member's_sign": {"agree": 1, "disagree": 0, "too_close_to_tell": 1}, "on_each_pair's_order": {"agree": 1, "disagree": 0}}, "all methods": {"on_each_member's_sign": {"agree": 1, "disagree": 1}, "on_each_pair's_order": {"agree": 1, "disagree": 0}}, "r²SCAN+rVV10 against rev-vdW-DF2": {"on_each_member's_sign": {"agree": 2, "disagree": 0}, "on_each_pair's_order": {"agree": 1, "disagree": 0}, "mean_difference": -0.085, "mean_absolute_difference_as_percent_of_the_mean_size": 18.9, "mean_absolute_difference_in_changes_between_members_as_percent_of_their_mean_size": 20.3}, "optB88-vdW against rev-vdW-DF2": {"on_each_member's_sign": {"agree": 1, "disagree": 0, "too_close_to_tell": 1}, "on_each_pair's_order": {"agree": 1, "disagree": 0}, "mean_difference": -0.045, "mean_absolute_difference_as_percent_of_the_mean_size": 10.0, "mean_absolute_difference_in_changes_between_members_as_percent_of_their_mean_size": 4.1}, "RPBE against rev-vdW-DF2": {"on_each_member's_sign": {"agree": 1, "disagree": 1}, "on_each_pair's_order": {"agree": 1, "disagree": 0}, "mean_difference": -0.29, "mean_absolute_difference_as_percent_of_the_mean_size": 64.4, "mean_absolute_difference_in_changes_between_members_as_percent_of_their_mean_size": 0.0}}}, {"quantity": "the barrier, as the rise from the reactants to the highest of them, the top and the products, in eV", "methods_and_checks": ["Plane-wave PAW DFT. rev-vdW-DF2 made the structures and vibrations, from starts that learned potentials proposed, and r²SCAN+rVV10, optB88-vdW and RPBE are single points on those structures. optB88-vdW is close kin to rev-vdW-DF2, so their agreement shows little, and RPBE has no dispersion, so it binds large fragments too weakly. A star marks what is adsorbed. Each fragment is alone in its cell on a clean face, where a film that grows is crowded and rough. Energies are electronic, with no zero-point energy unless they say so. Against 15 barriers of small molecules on Ru, Rh, Ir and NiAl, derived from measurements (three are those of functionals that match molecular beams, one of them RPBE), the mean absolute error was 0.41 eV (46% of the mean size) in rev-vdW-DF2, 0.50 (55%) in r²SCAN+rVV10, 0.35 (39%) in optB88-vdW and 0.16 (18%) in RPBE. On average rev-vdW-DF2 put the 7 from the gas 0.56 eV (77%) too low, the 5 splittings on the surface 0.29 eV (31%) too low and the 3 recombinations 0.28 eV (22%) too high. In rev-vdW-DF2, 29 differences between them of over 0.2 eV (0.87 on average) were 58% off, and 86% had the right sign. So rev-vdW-DF2 missed our pass mark (0.2 eV and 25%, with differences under 50% off and 85% right in sign). RPBE met it. Trends between faces are barely tested. No measured case had a halogen, a precursor or a large ligand, or was on Mo or a silicide. In all 26 whole reactions that were checked against tabulated enthalpies (of metal halides, carbonyls and RuO₄), all four methods put the way from the gaseous precursor to the film too far uphill, by a mean 1.6 to 1.9 eV a molecule (47% to 57% of the mean size). Their spread doesn't show this error, and how it's shared among the steps is unknown."], "members": [{"member": "HfN(100)", "rev-vdW-DF2": 1.22, "r²SCAN+rVV10": 1.17, "optB88-vdW": 1.18, "RPBE": 1.16}, {"member": "HfSi(210)", "rev-vdW-DF2": 0.4, "r²SCAN+rVV10": 0.42, "optB88-vdW": 0.38, "RPBE": 0.44}], "agreement": {"margin": 0.05, "all methods but RPBE": {"on_each_member's_sign": {"agree": 2, "disagree": 0}, "on_each_pair's_order": {"agree": 1, "disagree": 0}}, "all methods": {"on_each_member's_sign": {"agree": 2, "disagree": 0}, "on_each_pair's_order": {"agree": 1, "disagree": 0}}, "r²SCAN+rVV10 against rev-vdW-DF2": {"on_each_member's_sign": {"agree": 2, "disagree": 0}, "on_each_pair's_order": {"agree": 1, "disagree": 0}, "mean_difference": -0.015, "mean_absolute_difference_as_percent_of_the_mean_size": 4.3, "mean_absolute_difference_in_changes_between_members_as_percent_of_their_mean_size": 8.5}, "optB88-vdW against rev-vdW-DF2": {"on_each_member's_sign": {"agree": 2, "disagree": 0}, "on_each_pair's_order": {"agree": 1, "disagree": 0}, "mean_difference": -0.03, "mean_absolute_difference_as_percent_of_the_mean_size": 3.7, "mean_absolute_difference_in_changes_between_members_as_percent_of_their_mean_size": 2.4}, "RPBE against rev-vdW-DF2": {"on_each_member's_sign": {"agree": 2, "disagree": 0}, "on_each_pair's_order": {"agree": 1, "disagree": 0}, "mean_difference": -0.01, "mean_absolute_difference_as_percent_of_the_mean_size": 6.2, "mean_absolute_difference_in_changes_between_members_as_percent_of_their_mean_size": 12.2}}}]}